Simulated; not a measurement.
{"formula": "SrV2As2", "space_group": "I4/mmm", "property": "plasma frequency and Fermi velocity", "method": {"name": "r²SCAN", "program": "The DFT code and BoltzTraP2 26.3.1", "known_error": "In our tests on 28 metals, its plasma frequencies missed the measured ones by 13% in the median and were mostly too high, most of all in the magnets Fe and FeSn, at 1.7 and 2.6 times the measured."}, "notes": ["BoltzTraP2 interpolated the bands from 110 irreducible k-points. The sums over the Fermi surface are at 300 K, without spin–orbit coupling. The plasma frequency is Drude's, unscreened. All electrons are taken to have one mean free path λ, which isn't calculated. Correlations that make electrons heavier are left out.", "These are the figures of the magnetic order that is given, and can change much with that order."], "caution": "The crystal's structure or ground state is in some doubt; see the notes after the results.", "structure": {"cell": {"a": 3.933, "c": 13.322}, "sites": [["Sr", "2a", 0, 0, 0], ["V", "4d", 0, 0.5, 0.25], ["As", "4e", 0, 0, 0.368]], "relaxed_in": "r²SCAN", "starting_structure": "a calculated one from the Alexandria database"}, "values": {"plasma_frequency_eV": 2.92, "rms_fermi_velocity_1e5_m_per_s": 4.08, "resistivity_times_mean_free_path_1e-16_ohm_m2": 24.2, "lowest_plasma_frequency_eV": 1.96, "highest_plasma_frequency_eV": 3.3, "resistivity_times_mean_free_path_along_best_axis_1e-16_ohm_m2": 19.3, "resistivity_times_mean_free_path_along_worst_axis_1e-16_ohm_m2": 49.7}, "ground_state": {"method": "r²SCAN", "program": "dft", "energy_above_hull_meV_per_atom": 21, "magnetic_order": "antiferromagnetic"}, "notes_on_the_results": {"notes": ["The plasma frequency is 3.30 eV in the ab plane and 1.96 along c, with a root mean square of 2.92. On their own k-mesh, these sums have 0.41 states per eV and atom at the Fermi level.", "The resistivity times λ is 19.3 × 10⁻¹⁶ Ω m² in the ab plane and 49.7 along c, with a harmonic mean of 24.2.", "The remaining notes are on the crystal's structure and ground state.", "Only some starts reach its moments, and DFT often gives such a metal moments that the real one lacks, so this one's may not be real."]}, "run_times": {"this_property": ["r²SCAN single point with band energies, 3 runs (10 atoms, 512 k-points, spin-polarised): from 15 s (bands at 56 k-points) to 21 s (bands at 320 k-points) on 16 vCPUs (AMD EPYC), summing to 52 s.", "BoltzTraP2, band interpolation and Boltzmann transport, 2 runs (10 atoms, 16 bands): 3 s (56 irreducible k-points) and 3 s (110 irreducible k-points) on 4 vCPUs (AMD EPYC).", "Together these used 14 vCPU-minutes."]}}